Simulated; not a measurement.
{"formula": "ScTaGa", "space_group": "P4/nmm", "property": "optical response and colour of a metal", "method": {"name": "r²SCAN", "program": "dft", "known_error": "In our tests on 21 metals, its reflectance near 633 nm missed the measured one by 4 percentage points in the median, but by 19 to 28 in copper, TiN and AuAl₂, and in an earlier test by 38 in VN."}, "notes": ["The spectrum is that of independent particles, without local fields or spin–orbit coupling. The free electrons' damping isn't calculated, but taken as 0.1 eV. The transitions between bands are smeared by 0.1 eV, and their lifetimes, which would smooth peaks and dips, are left out.", "A reflectance is a flat surface's at normal incidence, and the colour is that of its mirror reflection in daylight. They and ε are means over polarisations. The film is free-standing and has that mean ε, and the sunlight is AM1.5G. The sphere is far smaller than the wavelength, and a value for a range is a mean over photon energy.", "The lowest plasmon is taken as the first energy at which ε₁ rises through zero with an ε₂ under 2, or under 5 if that zero is sharp. The strongest peak of energy loss can lie far higher. Over 8 eV ε₁ often grazes zero, so the plasmon can be many eV wide, and another zero could have counted. Its energy hasn't been tested against measurement."], "values": {"unscreened_plasma_energy_of_free_electrons_eV": 3.66, "least_unscreened_plasma_energy_over_polarisations_eV": 0.92, "polarisation_of_plasmon_and_onset": "across c", "lowest_plasmon_eV": 16.7, "interband_onset_eV": null, "reflectance_percent": {"450 nm": 49, "550 nm": 54, "633 nm": 61, "650 nm": 61}, "permittivity_at_633_nm": {"ε1": -5.3, "ε2": 24}, "interband_ε2": {"0.5 eV": 28, "0.75 eV": 30, "1 eV": 26, "1.25 eV": 31, "1.5 eV": 29, "2 eV": 22, "3 eV": 12, "5 eV": 7.7}, "plasmonic_quality_−ε1/ε2_at_633_nm": 0.22, "colour_CIELAB": {"L*": 79, "a*": 1, "b*": 6, "C*": 7}, "sunlight_absorbed_by_an_opaque_piece_percent": 43, "daylight_through_a_10_nm_film_percent": 24, "width_of_hyperbolic_range_eV": 0.14, "absorption_of_a_small_sphere_in_water_um2_per_um3": {"400 to 700 nm": 17, "700 to 1350 nm": 4.2}, "mean_interband_ε2_from_800_to_2500_nm": 29}, "structure": {"origin_choice": 2, "cell": {"a": 3.928, "c": 7.517}, "sites": [["Sc", "2c", 0.25, 0.25, 0.3408], ["Ta", "2a", 0.75, 0.25, 0], ["Ga", "2c", 0.25, 0.25, 0.7329]], "relaxed_in": "r²SCAN", "starting_structure": "a calculated one from the Alexandria database"}, "ground_state": {"method": "r²SCAN", "program": "dft", "energy_above_hull_meV_per_atom": 17, "magnetic_order": "none"}, "notes_on_the_results": {"notes": ["The free electrons' plasma energy is 3.66 eV (4.4 across c and 0.9 along c). The plasmon is given for light polarised across c, where the crystal conducts best. That polarisation's ε₁ first rises through zero at 1.00 eV, but with an ε₂ of 27 that is too damped to count as a plasmon. The lowest zero that is sharp, or has little loss, is the plasmon at 16.70 eV.", "Up to 8 eV, the mean ε₂ of the transitions between bands has local peaks of 33 at 0.6 eV, 32 at 1.7 eV and 10 at 7.0 eV. For light polarised across c, the ε₂ of the transitions between bands is already over 1 at 0.3 eV, the lowest energy that is looked at, so no onset is given. A clear window, in which it stays under 1 just above the plasmon, is looked for only where the plasmon lies under 5 eV.", "At 633 nm, depending on the polarisation, it reflects 59% across c and 66% along c, a contrast of 7 points.", "The absorption of a small sphere of it in water has no strong, clear peak between 0.5 and 5 eV, but rises to 50 μm² per μm³ by 5 eV. The sphere's plasmon needs ε₁ near −3.5 and a small ε₂.", "From 0.3 eV, the lowest energy that is looked at, to 0.44 eV the crystal is hyperbolic: ε₁ is negative for one polarisation and positive for another, and in both larger in size than ε₂. The loss matters least at 0.30 eV, where ε is −146 + 85i across c and 44 + 18i along c. Its upper end is set by the negative ε₁, and just beyond it ε is −45 + 48i across c."]}, "run_times": {"this_property": ["r²SCAN single point with independent-particle optics (6 atoms, 512 k-points, 93 bands, k·p interpolation between the k-points): 57 s on 4 vCPUs (AMD EPYC)."]}}